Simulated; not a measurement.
{"material": "amorphous B₇₀P₃₀ oxide", "nominal_atomic_percent": {"B": 25.0, "O": 64.29, "P": 10.71}, "how_its_cells_were_made": "The learned potential PET-MAD-S 1.6 cooled 6 melts of about 101 atoms (starting temperature 3500 to 3800 K) at 97 to 100 K/ps, with its pressure corrected to DFT's, to 45% of their starting temperature, and then to 300 K in a few ps. VASP, in r²SCAN+rVV10 without spin, then relaxed each glass's atoms and volume at 0 K. Springs kept the hot anions from pairing. So fast a quench leaves more disorder than a real glass has, and the composition may really crystallise or unmix.", "cell": "Number 2 of 6. One cell's values scatter about the glass's.", "atoms_in_the_cell": {"B": 25, "O": 65, "P": 11}, "structure": {"method": "A learned potential's quench, last relaxed in r²SCAN+rVV10 by our DFT code.", "cubic_cell_side_angstrom": 10.795, "positions_angstrom": {"B": [[5.16, 6.31, 2.15], [7.93, 8.68, 8.92], [2.96, 0.4, 10.32], [2.77, 8.96, 9.37], [9.2, 0.95, 4.33], [1.33, 2.95, 2.58], [3.21, 2.15, 7.08], [6.3, 9.89, 7.39], [8.21, 5.09, 7.23], [4.82, 2.68, 5.28], [9.42, 7.44, 1.26], [4.5, 1.39, 1.2], [1.18, 0.93, 1.26], [0.79, 2.73, 6.71], [2.47, 6.68, 5.75], [9.91, 2.66, 2.76], [6.04, 7.04, 4.29], [6.06, 9.39, 4.92], [7.83, 3.54, 2.18], [7.28, 1.78, 5.67], [9.43, 7.2, 7.7], [4.11, 0.05, 7.96], [5.25, 10.04, 2.43], [9.49, 0.16, 1.99], [0.48, 7.97, 6.2]], "O": [[5.59, 9.88, 3.77], [9.34, 5.9, 7.31], [1.02, 3.9, 5.91], [2.75, 5.54, 4.98], [6.28, 9.57, 1.44], [3.03, 10.44, 9.12], [6.01, 2.34, 5.78], [3.54, 10.21, 6.68], [8.83, 6.3, 0.58], [10.29, 2.4, 6.83], [8.26, 4.41, 5.81], [1.37, 9.13, 6.35], [6.86, 5.78, 7.39], [1.78, 0.35, 0.18], [7.56, 4.19, 0.89], [10.38, 8.16, 0.47], [4.49, 2.78, 1.41], [6.51, 6.38, 1.51], [1.83, 2.14, 7.31], [1.11, 6.25, 10.43], [4.97, 0.63, 2.18], [8.41, 4.57, 3.24], [4.53, 2.95, 3.93], [10.17, 8.08, 7.0], [1.27, 6.74, 6.35], [7.49, 9.07, 10.2], [0.38, 5.46, 4.1], [4.8, 4.92, 2.46], [4.08, 0.98, 10.77], [7.95, 1.56, 6.88], [5.35, 10.27, 8.28], [8.76, 2.53, 2.04], [10.14, 2.04, 3.93], [6.15, 10.17, 6.04], [6.87, 5.76, 9.91], [6.6, 5.75, 4.52], [8.57, 10.66, 0.94], [1.96, 8.04, 1.28], [1.9, 1.86, 2.02], [9.7, 0.34, 5.58], [7.4, 9.21, 7.8], [7.86, 1.49, 4.51], [9.16, 10.74, 3.26], [0.16, 7.96, 4.64], [8.8, 7.66, 8.84], [10.71, 0.6, 1.56], [0.14, 3.43, 2.21], [3.73, 8.56, 10.39], [3.97, 9.24, 2.05], [5.35, 4.08, 8.77], [3.36, 7.74, 5.78], [10.18, 6.92, 2.45], [2.04, 3.65, 3.6], [5.16, 7.12, 3.3], [1.4, 8.74, 9.75], [8.38, 8.32, 1.71], [6.6, 3.11, 2.76], [3.67, 2.85, 6.0], [4.15, 6.81, 1.23], [8.96, 6.51, 4.61], [6.43, 8.05, 5.09], [4.04, 1.43, 7.85], [7.99, 4.08, 8.3], [3.06, 8.26, 8.14], [9.75, 0.26, 8.16]], "P": [[7.67, 9.42, 0.89], [8.03, 5.21, 4.55], [1.55, 4.6, 4.69], [10.33, 6.8, 3.93], [9.44, 1.02, 6.95], [0.97, 7.65, 10.78], [7.44, 5.66, 0.54], [3.52, 8.18, 1.07], [6.61, 4.79, 8.59], [2.81, 8.89, 6.76], [5.14, 3.46, 2.63]]}}, "density": {"method": "The volume that VASP's r²SCAN+rVV10 gave after the learned potential's quench.", "known_error": "It was 4% from the measured density (root mean square) in 45 oxide glasses and dense films.", "g_per_cm3": 2.18}, "thermal_conductivity": {"method": "Calculated by the harmonic theory of Allen and Feldman, in r²SCAN+rVV10 without spin, by our plane-wave PAW DFT code. That relaxed the cell's atoms again at its volume, to 0.003 eV/Å, and found its force constants by perturbation theory, at 500 eV and Γ. They were interpolated to 4×4×4 wavevectors, with the long-ranged forces of the Born charges. A mode's diffusivity sums its couplings to the others by the heat flux, and we gave that sum's delta function a Gaussian's standard deviation of 1.9 meV, which is four spacings of the lower half of the modes. The modes have Bose–Einstein statistics, and the structure is frozen at every temperature. Anharmonicity, the long free paths of sound waves, any electrons' heat and a film's interfaces are left out.", "known_error": "It usually reads low, and it failed its check on films. For about 55 bulk oxide glasses at room temperature, it gave a median 0.8 of the measured value, and 0.65 to 1.1 for eight in ten. About a quarter of those were measured as diffusivities, which we multiplied by our own heat capacities. For 19 oxide and nitride films the median was 0.8 too, but that range was 0.5 to 1.6, and it predicted the changes between one laboratory's films no better than assuming none. In–Zn and In–Ga–Zn oxides read 0.45 to 0.75, and no oxide of Hf or Zr could be checked. Other temperatures are nearly unchecked, and the cold values can be much lower still, as Si₃N₄'s was at 100 K.", "at_300_k_w_per_m_k": 0.729, "along_x_y_and_z_at_300_k_w_per_m_k": [0.766, 0.628, 0.793], "by_temperature_w_per_m_k": {"100 K": 0.331, "150 K": 0.465, "200 K": 0.572, "250 K": 0.658, "300 K": 0.729, "400 K": 0.839, "500 K": 0.918, "600 K": 0.974}}, "dielectric_response": {"method": "Perturbation theory in r²SCAN+rVV10 by our DFT code, on a shifted 2×2×2 mesh, with the ions' part from the harmonic modes at Γ. One soft mode can dominate that part in a cell.", "known_error": "These weren't themselves checked against measurements. In 356 oxide cells both constants were a median 2% above those of a method in VASP, whose static constant erred by about 25% against measured oxides. That one was 1.6 to 1.8 times too high for five of nine films with much La or Zr, and only 0.4 to 0.6 of the four highest measured constants, those of Nb₂O₅, SrTa₂O₆, LaLuO₃ and a bismuth borate.", "electronic_dielectric_constant": 2.24, "static_dielectric_constant": 4.09, "mean_born_charges_e": {"B": 2.43, "O": -1.53, "P": 3.51}}, "run_times": ["r²SCAN+rVV10 relaxation, perturbation theory with a field and Allen–Feldman sums in our DFT code (101 atoms): 347 s on 16 vCPUs (AMD EPYC)."]}